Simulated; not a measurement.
{"formula": "CsCo2PaO6", "space_group": "Cmcm", "property": "band gap", "method": {"name": "HSE06, without phonons or spin–orbit coupling, but for the values that name the coupling", "program": "dft", "known_error": "In our tests on 44 magnetic insulators of 3d metals, HSE06 missed the measured gap, mostly an edge of absorption, by 0.7 eV on average, and was usually too wide."}, "notes": ["Whether the gap is direct is judged in the zone of the magnetic cell, which is twice as large as the crystal's primitive cell and folds its bands.", "Excitations within a partly filled d shell can absorb light far below this gap.", "That is with the moments along c, and is only an estimate, since a magnet's band edges may be other states in the two methods.", "The remaining notes are on the crystal's structure and ground state.", "Few compounds of Pa have been made, so a missing competing phase is likelier than usual.", "r²SCAN+U can choose the wrong magnetic order, or give one to a crystal that really has none."], "caution": "The crystal's structure or ground state is in some doubt; see the notes after the results.", "structure": {"cell": {"a": 8.658, "b": 11.894, "c": 6.948}, "sites": [["Cs", "4c", 0, 0.1062, 0.25], ["Co", "8g", 0.1612, 0.3845, 0.25], ["Pa", "4c", 0, 0.6637, 0.25], ["O", "8f", 0, 0.3424, 0.066], ["O", "8g", 0.1762, 0.5343, 0.25], ["O", "8g", 0.1777, 0.7922, 0.25]], "relaxed_in": "r²SCAN+U (U = 2.3 eV on Co)", "starting_structure": "a calculated one from the Alexandria database"}, "values": {"band_gap_eV": 3.44, "gap_type": "direct", "least_direct_gap_eV": 3.44, "band_gap_with_spin_orbit_eV": 3.31, "sizes_of_the_largest_moments_within_atomic_spheres_μB": {"Co": 2.84, "O": 0.23}}, "ground_state": {"method": "r²SCAN+U", "program": "dft", "energy_above_hull_meV_per_atom": 123, "band_gap_eV": 2.12, "band_gap_with_spin_orbit_eV": 2.0, "magnetic_order": "antiferromagnetic"}, "notes_on_the_results": {"notes": ["The gap with spin–orbit coupling is HSE06's, less the 0.13 eV that the coupling takes from the gap in r²SCAN+U on this structure.", "The remaining notes are on the crystal's structure and ground state.", "The ground state's band edges weren't searched for again with spin–orbit coupling, so its gap with that may be too wide."]}, "run_times": {"this_property": ["HSE06 single point with band energies (40 atoms, 12 k-points, bands at 7 k-points, spin-polarised): 16 min on 32 vCPUs (Intel Xeon)."]}}